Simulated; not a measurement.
{"formula": "InGa7N8", "space_group": "Cm", "property": "point defect", "of": {"defect": "N vacancy", "site": ["N", "2a", 0.69, 0, 0.0039]}, "method": {"name": "HSE06 supercell at one k-point, with the atoms held where r²SCAN left them after a search in PBEsol, and corrected for its size", "program": "VASP 6.6.1, with our DFT code for the band gap and the permittivities, and pydefect 0.10.1 for the correction", "known_error": "Seven anion vacancies' levels were 0.5 eV from measured ones on average."}, "notes": ["The remaining notes are on the crystal's structure and ground state.", "The gap in r²SCAN is typically 20 to 30% too narrow, by our tests."], "caution": "Some of these results are doubtful; see the notes after them.", "structure": {"cell": {"a": 10.509, "b": 6.455, "c": 7.669, "beta": 133.15}, "sites": [["In", "2a", 0, 0, 0], ["Ga", "2a", 0.0865, 0, 0.6668], ["Ga", "2a", 0.501, 0, 0.0054], ["Ga", "2a", 0.578, 0, 0.6665], ["Ga", "4b", 0.2498, 0.2524, 0.5026], ["Ga", "4b", 0.3363, 0.2496, 0.1729], ["N", "2a", 0.2018, 0, 0.0009], ["N", "2a", 0.2747, 0, 0.6686], ["N", "2a", 0.69, 0, 0.0039], ["N", "2a", 0.7544, 0, 0.6489], ["N", "4b", 0.0246, 0.2636, 0.1807], ["N", "4b", 0.4376, 0.2522, 0.5038]], "relaxed_in": "r²SCAN", "starting_structure": "an ordered model of a disordered alloy, made by putting other elements into a structure from the Materials Project or the Crystallography Open Database and relaxing it with the learned potential PET-OMat"}, "values": {"host_band_gap_eV": 2.69, "stable_charges": [3, 1, 0], "further_charges_may_be_stable": true, "transition_levels": [{"charges": "+3/+1", "above_valence_band_eV": 0.7, "below_conduction_band_eV": 1.99}, {"charges": "+1/0", "above_valence_band_eV": 2.67, "below_conduction_band_eV": 0.02, "kind": "shallow donor"}]}, "ground_state": {"method": "r²SCAN", "program": "our DFT code", "energy_above_hull_meV_per_atom": 30, "magnetic_order": "none"}, "notes_on_the_results": {"notes": ["Charges from +3 to −3 were calculated, in a supercell of 64 atoms whose images lie 10.0 Å apart. There, at one mean-value k-point, away from Γ, VASP relaxed 21 defect structures with PBEsol, and then, with r²SCAN, the best at each charge that the defect held. A relaxation stops, often at its first step in the second functional, once it is predicted to gain under 4 meV more in the first or 8 meV in the second, and that gain is counted. One that runs out of steps may have up to 50 meV left. The size correction (after Kumagai and Oba) uses a static permittivity of 10.0 to 11.0 by axis. Of three sites it is on the one that is lowest at a charge of +3, by 0.28 and 0.32 eV in PBEsol. Its other charges were started only there, and on another site its levels may differ. Of the six sites that N has, only three were calculated.", "VASP then ran HSE06 on five of the defect's structures and on the perfect cell, with the atoms held. Those are the states that were stable in r²SCAN or might become so, and the hybrid hasn't tested any other charge. The valence-band top is the perfect cell's highest level, moved by r²SCAN's step from its k-point to the true top, and the gap of 2.7 eV is HSE06's by our DFT code.", "As the Fermi level rises through the gap, the defect's charge goes from +3 to +1, then 0. (+3/+1) lies 0.70 eV above the valence-band top and 1.99 eV below the conduction-band bottom. It takes more than one electron at once, but there the charge +2 lies 0.03 eV higher, so near that a negative U isn't shown. (+1/0) is shallow: no deeper state of its electron was found, and a hydrogen-like model with a calculated band mass of 0.17 free-electron masses binds it by roughly 0.022 eV. No negative state was found to be stable in the gap (though the crossing (+1/−1) lies only 0.33 eV inside the conduction band).", "Counting from the valence-band top, the study from r²SCAN's energies, in the same gap, has (+3/+1) at 0.61 eV; (+1/0) shallow, about 0.022 eV from the conduction-band bottom by a hydrogen-like model.", "At a charge of +3, its 4 nearest Ga (at first 1.98 Å away) move about 0.5 Å outwards. At a charge of +1, its 4 nearest Ga (at first 1.98 Å away) move about 0.1 Å outwards.", "No search was made for a distortion that traps its electron on the host's atoms, and one so light is taken to stay free.", "A shallow level's depth isn't the hybrid's own, since the model takes its mass and permittivity from the study in r²SCAN. HSE06 often makes so wide a gap too narrow, by a few tenths of an eV or, in the widest, by over 2 eV, so levels may lie further from one edge or both than is given, and one just inside the true gap may be missed."]}, "run_times": {"this_property": ["Our DFT code, r²SCAN single point (16 atoms, 45 k-points): 10 s on 4 vCPUs (AMD EPYC).", "Our DFT code, HSE06 single point (16 atoms, 45 k-points): 62 s on 16 vCPUs (AMD EPYC).", "Our DFT code, r²SCAN single point with band energies (16 atoms, 100 k-points, bands at 4 k-points): 15 s on 4 vCPUs (AMD EPYC).", "Our DFT code, r²SCAN DFPT Γ-point phonons, permittivity and Born charges with their ground state (16 atoms, 96 k-points, 336-point k-mesh for the density and further k-points of its own for the field's response): 2.1 min on 16 vCPUs (AMD EPYC).", "pydefect, finite-size charge corrections, 28 runs: 2 to 3 s each on 4 vCPUs, summing to 57 s.", "Its runs, timed or not, include those on the perfect crystal, and the semilocal search for the defect's structures."]}}